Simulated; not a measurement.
{"formula": "CrFeNi2", "space_group": "P4/mmm", "property": "relaxed structure and formation energy", "method": {"name": "r²SCAN", "program": "dft", "known_error": "On magnetic metals in our tests, it missed measured formation enthalpies by 0.08 eV per atom and volumes by 2% on average. Its competing phases and elements may have used any of our builds. Put on one zero, their energies agreed within 0.13 meV per atom in nine of ten, but about one magnetic run in fifty ended in another state."}, "notes": ["A learned potential took the relaxation's first steps, and DFT finished it. No distortion of lower symmetry was looked for, except any that an order of spins or orbitals brings, so the crystal may be unstable against one.", "The hull is built from a list of measured and predicted phases of these elements, in the same method. Most of those were relaxed by a learned potential and then loosely by DFT, which in a few left the potential's cell as it was.", "In our tests the cohesive energies of 22 transition metals missed by 0.4 eV per atom on average, and a compound carries its elements' errors in proportion.", "The states at the Fermi level are averaged over about 0.1 eV.", "The formation energy is relative to antiferromagnetic bcc Cr, ferromagnetic bcc Fe and ferromagnetic fcc Ni.", "Our list of phases has no other structure of this formula, so none was compared.", "r²SCAN puts the magnetic metals Cr, Fe and Co too low in energy beside many of their compounds, so one that has been made can seem unstable, most of all where that element is among its competing phases. In our tests, the formation energies of CoSb, Co₂P, Zr₂Co, HfCo₂, FeGe, FeSi and Cr₃Si lay about 0.1 to 0.2 eV per atom above measured ones, but those of Pt's alloys with Cr or Fe (CrPt₃, FePt, FePt₃ and Fe₃Pt) lay about as far below.", "r²SCAN can give a metal moments that are too large, or that the real one lacks, and can choose the wrong order."], "structure": {"cell": {"a": 3.591, "c": 3.542}, "sites": [["Cr", "1a", 0, 0, 0], ["Fe", "1c", 0.5, 0.5, 0], ["Ni", "2e", 0, 0.5, 0.5]], "relaxed_in": "r²SCAN", "before_relaxation": {"source": "a calculated one from the Alexandria database", "space_group": "P4/mmm", "cell": {"a": 3.551, "c": 3.607}, "sites": [["Cr", "1a", 0, 0, 0], ["Fe", "1c", 0.5, 0.5, 0], ["Ni", "2e", 0, 0.5, 0.5]]}}, "values": {"formation_energy_eV_per_atom": -0.008, "energy_above_hull_meV_per_atom": 83, "cohesive_energy_eV_per_atom": 4.37, "band_gap_eV": 0.0, "states_at_fermi_level_per_eV_per_atom": 0.48, "unenhanced_sommerfeld_coefficient_mJ_per_K2_per_mol_of_atoms": 1.14, "density_g_per_cm3": 8.19, "volume_Å3_per_atom": 11.42, "magnetic_order": "ferrimagnetic", "kind_of_order_is_decided_in_this_method": true, "net_moment_μB_per_formula_unit": 0.1, "dimensions_of_bonding": 3, "is_polar": false, "nearest_neighbours_Å": {"Cr–Ni": 2.52, "Fe–Ni": 2.52}, "neighbours": {"Cr": "8 Ni at 2.52 Å and 4 Fe at 2.54 Å [cuboctahedron]", "Fe": "8 Ni at 2.52 Å and 4 Cr at 2.54 Å [cuboctahedron]", "Ni": "4 Cr at 2.52 Å, 4 Fe at 2.52 Å and 4 Ni at 2.54 Å [cuboctahedron]"}, "shortest_distances_of_other_pairs_Å": {"Cr–Cr": 3.54, "Fe–Fe": 3.54}, "lowest_mixture_of_other_formulas": [{"formula": "FeNi3", "space_group": "Pm-3m", "share_of_atoms": 0.5, "formation_energy_eV_per_atom": -0.13, "structure_is_from": "the Materials Project"}, {"formula": "FeNi", "space_group": "P4/mmm", "share_of_atoms": 0.25, "formation_energy_eV_per_atom": -0.105, "structure_is_from": "the Materials Project"}, {"formula": "Cr", "share_of_atoms": 0.25}], "energy_above_that_mixture_meV_per_atom": 83}, "run_times": {"relaxation_and_ground_state": ["The learned potential PET-OMat, first guess at the structure, which DFT may not use (4 atoms): 11 s on 4 vCPUs (AMD EPYC).", "r²SCAN single point, 32 runs (spin-polarised): from 6 s (4 atoms, 200 k-points) to 39 s (16 atoms, 256 k-points, light settings) on 4 vCPUs (AMD EPYC), summing to 8.8 min.", "r²SCAN single point, 2 runs (8 atoms, spin-polarised): 15 s (864 k-points) and 15 s (10×10×10 k-mesh) on 16 vCPUs (AMD EPYC).", "r²SCAN relaxation, 5 runs (4 atoms, spin-polarised): from 15 s (784 k-points, 4 steps) to 30 s (810 k-points, 11 steps) on 4 vCPUs (AMD EPYC), summing to 1.8 min.", "r²SCAN relaxation, 8 runs (spin-polarised): from 12 s (4 atoms, 4,114 k-points, 6 steps) to 24 s (16 atoms, 200 k-points, 5 steps) on 16 vCPUs (AMD EPYC), summing to 2.5 min.", "r²SCAN single point with band energies (4 atoms, 4,394 k-points, bands at 398 k-points, spin-polarised): 10 s on 16 vCPUs (AMD EPYC).", "Together these used 94 vCPU-minutes."]}}